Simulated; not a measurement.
{"formula": "LaYAl2", "space_group": "Imm2", "property": "Bader charges", "method": {"name": "r²SCAN, with Bader's analysis of the density", "program": "our DFT code", "known_error": "In our tests on over 100 crystals, our DFT code's and VASP's mean charges of an element differed by 0.01 e in the median, and by about 0.3 e at most, in perchlorates, where our DFT code's match a calculation with all the electrons."}, "notes": ["Sites are numbered by element in the order of the structure's list, and are given only where an element's atoms differ by 0.05 e or more.", "A Bader charge is not an oxidation state: in a salt it's usually smaller, and in an alloy it also counts how the atoms share the space.", "Our own script averages the atoms' charges, and gives any maximum of the density on a bond between two like atoms of a non-metal or metalloid to those atoms.", "Electrons between the atoms, as in an electride, count as an atom's unless the density has a maximum there."], "caution": "The crystal's structure or ground state is in some doubt; see the notes after the results.", "values": {"mean_charges_e": {"La": 0.94, "Y": 1.31, "Al": -1.13}, "charges_of_unlike_sites_e": {"Al1": -1.08, "Al2": -1.18}, "mean_basin_volumes_Å3": {"La": 26.0, "Y": 19.5, "Al": 28.6}}, "structure": {"cell": {"a": 3.999, "b": 4.886, "c": 10.517}, "sites": [["La", "2a", 0, 0, 0], ["Y", "2b", 0, 0.5, 0.2284], ["Al", "2a", 0, 0, 0.4386], ["Al", "2b", 0, 0.5, 0.7736]], "relaxed_in": "r²SCAN", "starting_structure": "a calculated one from the Alexandria database"}, "ground_state": {"method": "r²SCAN", "program": "our DFT code", "energy_above_hull_meV_per_atom": 83, "magnetic_order": "none"}, "notes_on_the_results": {"notes": ["The remaining notes are on the crystal's structure and ground state.", "Another structure of this formula, one built by analogy in space group Fm-3m, lies 14 meV per atom below the crystal."]}, "run_times": {"this_property": ["Our DFT code, r²SCAN single point with Bader charges (4 atoms, 2,352 k-points): 49 s on 4 vCPUs (Intel Xeon)."]}}